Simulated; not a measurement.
{"formula": "HfZr4Cu", "space_group": "P4/mmm", "property": "optical response and colour of a metal", "method": {"name": "r²SCAN", "program": "dft", "known_error": "In our tests on 21 metals, its reflectance near 633 nm missed the measured one by 4 percentage points in the median, but by 19 to 28 in copper, TiN and AuAl₂, and in an earlier test by 38 in VN."}, "notes": ["The spectrum is that of independent particles, without local fields or spin–orbit coupling. The free electrons' damping isn't calculated, but taken as 0.1 eV. The transitions between bands are smeared by 0.1 eV, and their lifetimes, which would smooth peaks and dips, are left out.", "A reflectance is a flat surface's at normal incidence, and the colour is that of its mirror reflection in daylight. They and ε are means over polarisations. The film is free-standing and has that mean ε, and the sunlight is AM1.5G. The sphere is far smaller than the wavelength, and a value for a range is a mean over photon energy.", "The lowest plasmon is taken as the first energy at which ε₁ rises through zero with an ε₂ under 2, or under 5 if that zero is sharp. The strongest peak of energy loss can lie far higher. Over 8 eV ε₁ often grazes zero, so the plasmon can be many eV wide, and another zero could have counted. Its energy hasn't been tested against measurement."], "structure": {"cell": {"a": 3.194, "c": 12.43}, "sites": [["Hf", "1a", 0, 0, 0], ["Zr", "2g", 0, 0, 0.361], ["Zr", "2h", 0.5, 0.5, 0.1805], ["Cu", "1d", 0.5, 0.5, 0.5]], "relaxed_in": "r²SCAN", "starting_structure": "a calculated one from the Alexandria database"}, "values": {"unscreened_plasma_energy_of_free_electrons_eV": 3.83, "least_unscreened_plasma_energy_over_polarisations_eV": 3.04, "polarisation_of_plasmon_and_onset": "across c", "lowest_plasmon_eV": 16.59, "interband_onset_eV": null, "reflectance_percent": {"450 nm": 54, "550 nm": 55, "633 nm": 61, "650 nm": 62}, "permittivity_at_633_nm": {"ε1": -7.0, "ε2": 18}, "interband_ε2": {"0.5 eV": 91, "0.75 eV": 72, "1 eV": 45, "1.25 eV": 34, "1.5 eV": 31, "2 eV": 18, "3 eV": 13, "5 eV": 8.3}, "plasmonic_quality_−ε1/ε2_at_633_nm": 0.38, "colour_CIELAB": {"L*": 80, "a*": 2, "b*": 3, "C*": 3}, "sunlight_absorbed_by_an_opaque_piece_percent": 36, "daylight_through_a_10_nm_film_percent": 25, "width_of_hyperbolic_range_eV": 0.0, "absorption_of_a_small_sphere_in_water_um2_per_um3": {"400 to 700 nm": 17, "700 to 1350 nm": 4.2}, "mean_interband_ε2_from_800_to_2500_nm": 51}, "ground_state": {"method": "r²SCAN", "program": "dft", "energy_above_hull_meV_per_atom": 61, "magnetic_order": "none"}, "notes_on_the_results": {"notes": ["The free electrons' plasma energy is 3.83 eV (4.2 across c and 3.0 along c). The plasmon is given for light polarised across c, where the crystal conducts best. With the transitions between bands, the lowest plasmon lies at 16.59 eV, where that polarisation's ε₁ rises through zero and ε₂, with the free electrons' part, is 0.46.", "For light polarised across c, the ε₂ of the transitions between bands is already over 1 at 0.3 eV, the lowest energy that is looked at, so no onset is given. A clear window, in which it stays under 1 just above the plasmon, is looked for only where the plasmon lies under 5 eV.", "At 633 nm, depending on the polarisation, it reflects 59% across c and 65% along c, a contrast of 7 points by the unrounded values.", "The absorption of a small sphere of it in water has no strong, clear peak between 0.5 and 5 eV, but rises to 64 μm² per μm³ by 5 eV. The sphere's plasmon needs ε₁ near −3.5 and a small ε₂."]}, "run_times": {"this_property": ["r²SCAN single point with independent-particle optics (6 atoms, 484 k-points, 242-point k-mesh for the optics, 111 bands, k·p interpolation between the k-points): 61 s on 4 vCPUs (AMD EPYC)."]}}